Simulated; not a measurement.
{"formula": "RbCu(SO4)2", "space_group": "P-1", "property": "effective masses", "method": {"name": "r²SCAN without spin–orbit coupling or phonons, as the bare bands' conductivity masses, averaged over each edge's carriers at 300 K", "program": "The DFT code and BoltzTraP2 26.3.1"}, "notes": ["A carrier's mass is the harmonic mean over directions.", "The distance to the next band is the least at one k-point, among the states within 0.1 eV of the edge.", "Values are capped at 50 mₑ. A heavier mass is only rough, and the interpolation's noise can make it far too light.", "Coordinates of k are in the reciprocal axes of the conventional cell.", "The remaining notes are on the crystal's structure and ground state.", "In our tests on oxides and fluorides of Cu or Ag that is beyond divalent, the gap in r²SCAN was typically 45 to 65% narrower than HSE06's, which may itself be too wide."], "caution": "Some of these results are doubtful; see the notes after them.", "structure": {"cell": {"a": 4.343, "b": 5.045, "c": 8.905, "alpha": 69, "beta": 83.42, "gamma": 68.96}, "sites": [["Rb", "1a", 0, 0, 0], ["Cu", "1g", 0, 0.5, 0.5], ["S", "2i", 0.4023, 0.6521, 0.7036], ["O", "2i", 0.199, 0.712, 0.5613], ["O", "2i", 0.248, 0.5506, 0.3146], ["O", "2i", 0.2964, 0.4801, 0.856], ["O", "2i", 0.3944, 0.9474, 0.694]], "relaxed_in": "r²SCAN", "starting_structure": "a calculated one from the Alexandria database"}, "values": {"electron_mass_mₑ": 19, "electron_masses_by_direction_mₑ": {"at 25° from a": 9.0, "at 20° from c": 31, "at 6° from the normal to the ac plane": "over 50"}, "electron_density_of_states_mass_mₑ": 18, "effective_density_of_conduction_states_at_300_K_per_cm3": 1.9e+21, "conduction_bottom_at": "Γ", "distance_to_the_next_conduction_band_eV": "over 5", "hole_mass_mₑ": 7.6, "hole_masses_by_direction_mₑ": {"at 4° from b": 3.5, "at 5° from the normal to the bc plane": 10, "normal to the ab plane": "over 50"}, "hole_density_of_states_mass_mₑ": 12, "effective_density_of_valence_states_at_300_K_per_cm3": 1e+21, "valence_top_at": "zone-boundary point k = (0.5, 0.5, 0)", "distance_to_the_next_valence_band_eV": 0.05}, "ground_state": {"method": "r²SCAN", "program": "dft", "energy_above_hull_meV_per_atom": 31, "magnetic_order": "none"}, "notes_on_the_results": {"notes": ["Electrons, whose edge lies at Γ: 9.00 mₑ at 25° from a, 30.6 at 20° from c and 90 at 6° from the normal to the ac plane, with a harmonic mean of 19.4. Their density-of-states mass, with all bands and valleys, is 18.1 mₑ. At the edge's own wavevector, the next band lies 5.36 eV higher. Among the states within 0.1 eV of the edge, that vertical distance is no smaller.", "Holes, whose edge lies at the zone-boundary point k = (0.5, 0.5, 0): 3.53 mₑ at 4° from b, 10.4 at 5° from the normal to the bc plane and 68 normal to the ab plane, with a harmonic mean of 7.62. Their density-of-states mass, with all bands and valleys, is 11.8 mₑ. At the edge's own wavevector, the next band lies 0.09 eV lower. Among the states within 0.1 eV of the edge, that vertical distance falls to about 0.05 eV.", "HSE06 puts the valence top near k = (0.17, 0.37, −0.13), so the holes' masses may differ from these.", "The gap of these bands, 1.10 eV, is well under HSE06's with spin–orbit coupling, 2.16, but HSE06 can overstate the gaps of such compounds, so either may be the nearer.", "The remaining notes are on the crystal's structure and ground state.", "The crystal's relaxation moved far from the starting structure."], "on_the_method": {"known_error": "We have no test on bands as narrow as its electrons' and holes', whose masses depend strongly on the functional, and whose real carriers often hop as small polarons."}}, "run_times": {"this_property": ["r²SCAN single point with band energies, 4 runs (12 atoms, 72 k-points): from 6 s (bands at 311 k-points) to 16 s (bands at 320 k-points) on 16 vCPUs, summing to 40 s.", "r²SCAN single point with band energies (12 atoms, 72 k-points, bands at 1 k-point): 11 s on 4 vCPUs (Intel Xeon).", "BoltzTraP2, band interpolation and Boltzmann transport (12 atoms, 6 bands, 435 irreducible k-points): 5 s on 4 vCPUs (Intel Xeon).", "Together these used 12 vCPU-minutes."]}}